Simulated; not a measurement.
{"formula": "Ta4C3", "space_group": "R3m", "property": "surface energy and work function", "of": {"face": "(0 0 0 1)", "terminations": ["Ta, with C at 1.16 Å beneath it as cut", "Ta, with C at 1.25 Å, Ta at 2.51 Å and C at 3.83 Å beneath it as cut"]}, "method": {"name": "r²SCAN on a slab", "program": "dft", "known_error": "In our r²SCAN tests, work functions were 0.2 eV too low on average and up to 0.7 (37 faces of 16 crystals), and five elements' mean surface energies within 21% of measurement; compounds' are untested."}, "notes": ["The surface stress is rough: in our test on one face of a metal, it went from 0.8 to 1.9 N/m with the mesh and the thickness.", "The cut breaks 35.6 Ta–Ta (3.08 Å) bonds per nm², for the two new faces together.", "The slab's two sides differ, so its energy and stress are their means, and any pair of numbers is in the order of the terminations.", "The slab is bare and stoichiometric. A learned potential (PET-OMat) chose its cut and starting positions, from which r²SCAN relaxed it, with its middle held. A reconstruction may have been missed, and no other thickness was tried.", "The values leave out spin–orbit coupling."], "caution": "The crystal's structure or ground state is in some doubt; see the notes after the results.", "values": {"mean_surface_energy_J_per_m2": 2.81, "work_function_eV": [5.04, 4.89], "mean_tensile_surface_stress_averaged_over_directions_N_per_m": 2.2, "outer_atoms_move_out_from_slab_middle_A": [{"Ta": -0.03}, {"Ta": -0.03}]}, "structure": {"cell": {"a": 3.119, "c": 30.643}, "sites": [["Ta", "3a", 0, 0, 0], ["Ta", "3a", 0, 0, 0.1637], ["Ta", "3a", 0, 0, 0.4147], ["Ta", "3a", 0, 0, 0.5847], ["C", "3a", 0, 0, 0.2926], ["C", "3a", 0, 0, 0.786], ["C", "3a", 0, 0, 0.875]], "relaxed_in": "r²SCAN", "starting_structure": "a calculated one from the Materials Project", "slab": {"atoms": 14, "thickness_A": 20.4, "surface_cell": {"a": 3.12, "b": 3.12, "gamma": 120.0}}}, "ground_state": {"method": "r²SCAN", "program": "dft", "energy_above_hull_meV_per_atom": 59, "magnetic_order": "none"}, "notes_on_the_results": {"notes": ["The remaining notes are on the crystal's structure and ground state.", "The crystal lies 59 meV per atom above another structure of this formula, one from our own calculations in space group R-3m."]}, "run_times": {"this_property": ["The learned potential PET-OMat, first guess at the structure, which DFT may not use (7 atoms): 8 s on 4 vCPUs (AMD EPYC).", "The learned potential PET-OMat, screening and relaxations of candidate slabs, 4 runs (at most 112 atoms): from 25 s (1 face) to 2.6 min (13 faces) on 16 vCPUs, summing to 4.9 min.", "r²SCAN relaxation in a fixed cell, 2 runs (cell with vacuum): 8 s (14 atoms, 144 k-points, 4 steps) and 52 s (28 atoms, 48 k-points, 6 steps) on 16 vCPUs.", "r²SCAN relaxation in a fixed cell (28 atoms, 48 k-points, cell with vacuum, 8 steps): 2.5 min on 4 vCPUs (AMD EPYC 9R45).", "r²SCAN single point, 4 runs: from 29 s (14 atoms, 324 k-points, cell with vacuum) to 4.0 min (7 atoms, 2,700 k-points) on 4 vCPUs, summing to 6.7 min.", "r²SCAN single point (28 atoms, 108 k-points, cell with vacuum): 5 s on one H100 GPU.", "r²SCAN single point (28 atoms, 108 k-points, cell with vacuum): 41 s on 16 vCPUs (AMD EPYC).", "Together these used 2.4 vCPU-hours and 5 s of an H100.", "These runs were for 3 cuts of its faces together."]}}